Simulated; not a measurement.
{"formula": "Mg6Ga12Sn", "space_group": "R-3", "property": "orbital make-up of the electronic states", "method": {"name": "r²SCAN, with Löwdin's projections of the states", "program": "our DFT code", "known_error": "In our tests on 61 crystals, our DFT code and VASP agreed within 0.05 eV on a centre and 1 point on a share nine times in ten, but another choice of orbitals often changes a share by 10 to 60% of itself, and typically moves a centre by 0.1 eV, or by 0.3 for an early metal's d and 0.7 for a metal's p."}, "notes": ["Our DFT code projects the states on free atoms' orbitals, made orthogonal by Löwdin's method, and our own script averages over energy, so counts and shares are approximate.", "A shell's centre is the mean energy of the middle 80% of its filled states, over all its element's atoms, and its marks are the means around their 10% and 90% points. Its count includes its share of the bonds, so a formally empty shell has one too.", "Energies are from the Fermi level, and states are counted down to −17 eV. A shell may have gaps between its marks, so its centre is a mean and needn't be a level. Weight in a distant band can pull a mark far out, and the centre too.", "Densities of states are of both spins, and are converged to about 5%, except beside narrow peaks and in dips. Those at the Fermi level are averaged over about 0.1 eV, so beside a steep edge they take in its tail.", "The rest of the states lies in shells that aren't named, such as most elements' outer s, or in no orbital, as between the atoms. Most metals' empty p shells aren't projected on, so their neighbours' counts and shares take in part of that weight.", "These states are calculated without spin–orbit coupling, which would split Sn 5p.", "The remaining notes are on the crystal's structure and ground state.", "r²SCAN puts grey tin, the reference for Sn, about 0.1 eV per atom too far below white tin, the metal (against the real difference in Mehl et al., arXiv:2010.07168). So a metal's formation energy can be about 0.1 eV too high for each Sn atom, as our fit to measured intermetallics also finds, with a wide scatter. That changes its energy above the hull only where elemental Sn is a competing phase."], "structure": {"cell": {"a": 11.603, "c": 9.668}, "sites": [["Mg", "18f", 0.0359, 0.46, 0.7718], ["Ga", "18f", 0.0543, 0.1555, 0.3774], ["Ga", "18f", 0.0662, 0.2226, 0.8033], ["Sn", "3a", 0, 0, 0]], "relaxed_in": "r²SCAN", "starting_structure": "a calculated one from the Alexandria database"}, "values": {"filled_shells": {"Ga 4s": {"electrons_per_atom": 1.3, "centre_eV": -5.99, "lower_mark_eV": -9.9, "upper_mark_eV": -1.4}, "Ga 4p": {"electrons_per_atom": 2.4, "centre_eV": -3.48, "lower_mark_eV": -8.2, "upper_mark_eV": -0.6}, "Sn 5s": {"electrons_per_atom": 1.5, "centre_eV": -6.78, "lower_mark_eV": -10.3, "upper_mark_eV": -1.4}, "Sn 5p": {"electrons_per_atom": 2.7, "centre_eV": -3.51, "lower_mark_eV": -7.9, "upper_mark_eV": -0.7}}, "states_at_the_fermi_level_per_eV_per_atom": 0.37, "mean_states_per_eV_per_atom_in_ranges_from_the_fermi_level": {"−1.5 to 0 eV": 0.38, "−0.3 to 0 eV": 0.37, "0 to 0.3 eV": 0.34, "0 to 1.5 eV": 0.35}, "shares_at_the_fermi_level_percent": {"Ga 4p": 68, "Ga 4s": 14, "Sn 5p": 5, "Sn 5s": 1, "the rest": 11}, "states_at_the_fermi_level_per_eV_per_atom_of_its_element": {"Ga 4s": 0.084, "Ga 4p": 0.4, "Sn 5s": 0.083, "Sn 5p": 0.34}}, "ground_state": {"method": "r²SCAN", "program": "our DFT code", "energy_above_hull_meV_per_atom": 132, "magnetic_order": "none"}, "notes_on_the_results": {"notes": ["Within 1.5 eV of the Fermi level the density of states, per eV and atom and averaged over about 0.1 eV, is highest (0.40) at −0.50 eV. Within 1.5 eV of the Fermi level it is lowest (0.30) at +0.40 eV."]}, "run_times": {"this_property": ["Our DFT code, r²SCAN single point with density of states (19 atoms, 5×5×5 k-mesh, 10×10×10 k-mesh for the density of states): 89 s on 16 vCPUs (Intel Xeon)."]}}